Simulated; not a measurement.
{"material": "amorphous Ti₀.₈Zr₀.₂O₂ on Ge", "family": "amorphous insulators on silicon, germanium and other cubic channels", "design": {"channel": "Ge", "host": "Ti", "guest": "Zr", "share": 0.2, "nitrogen": 0}, "what": "one periodic stack of amorphous Ti₀.₈Zr₀.₂O₂ and Ge(001), with two interfaces", "formula": "Ti32Zr8Ge88O96", "method": "A stack is periodic, with two abrupt interfaces on Ge(001), and has no native oxide, interlayer, hydrogen or fixed charge. The insulator has just enough extra anions to take the electrons of the faces' cut bonds. The insulator was melted and quenched between the faces by the learned potential PET-MAD, with every mass set to 25 u, under restraints that keep the channel whole, its back bonds free of anions, the anions apart and the film unpolarised. Then r²SCAN relaxed it for up to about eight steps at one k-point, with the channel's inner planes held, and lined up the two sides by the potentials at their atoms. The insulator's edges are medians over 6 cells of the glass alone, which PET-MAD quenched and r²SCAN relaxed. They are from PBE0 with 1/ε∞ of exact exchange, in one snapshot of PET-MAD's zero-point and 300 K vibrations. The channel's edges are HSE06's at r²SCAN's lattice, with the valence edge raised as spin–orbit coupling raises r²SCAN's. The code is our DFT code, but for the channel's lattice and spin–orbit shift and the glass's ε∞, which are VASP's.", "check_against_measurements": {"summary": "This method failed its check, against internal photoemission from one group on 12 channels and photoemission from seven groups on silicon. Between channels, a change in the insulator's conduction edge over the channel's valence edge was 0.68 eV off (root mean square), where 0.5 was allowed and predicting no change gives 0.70. A change of insulator was 0.69 eV off for electrons, against 0.64, and 0.87 for holes, against 0.92. Without silica, both were about twice as far off as predicting no change. Against internal photoemission, the conduction edges of insulators other than silica lay 0.5 eV too low on silicon, on average, and 0.5 eV too high on germanium. Barriers for holes were 0.7 eV too high on average, and Al₂O₃'s and HfO₂'s on silicon 0.9 to 2.3 eV too high. Nine of the alloy channels weren't compared, SiGe among them. The channel's gap, which the barrier for electrons subtracts, is unchecked, as are the density, the permittivity and the bonds.", "properties": {}}, "caveats": ["The potential feels no long-range field, and it sets where the ions near the interface end up, and so the interface's dipole. Melting eight pairs again in r²SCAN moved their mean barriers by up to 0.7 eV, and the standard errors leave that out.", "A stack has a gap if r²SCAN gives it over 0.3 eV at its one k-point. The others are averaged in, and the mean is unsound if they are the majority.", "By our own rule, a cell is partly crystallised if its cations' strongest Bragg peak is over half a perfect crystal's. Glassy ones have 0.15 to 0.4 of it, and some lie between.", "The hybrid's gaps of these glasses can miss those of real films by about 2 eV either way. Silica's is 9.9 eV against a measured 8.9 (Afanas'ev and Stesmans, 2000)."], "this_stack": {"electron_barrier_ev": 1.152, "hole_barrier_ev": 3.01, "r2scan_gap_at_one_k_point_ev": 0.806}, "mean_of_all_stacks": {"electron_barrier_ev": 1.219, "hole_barrier_ev": 2.943, "percent_with_a_gap": 90.0}, "partly_crystallised": false, "strongest_bragg_peak_of_the_cations": 0.315, "mean_atom_of_the_channel_faces": {"bonds_to_insulator_anions": 2.0, "bonds_to_insulator_cations": 0.0, "bonds_along_the_face": 0.0, "share_with_under_four_bonds": 0.0}, "largest_force_left_ev_angstrom": 0.118, "quench_ps": 14.4, "structure_from_learned_potential": {"lattice_angstrom": [[11.361, 0.0, 0.0], [0.0, 11.361, 0.0], [0.0, 0.0, 30.594]], "sites_fractional": [["Ge", 0.0566, 0.0134, 0.4738], ["Ge", 0.2358, 0.2346, 0.4512], ["Ge", 0.9916, 0.4847, 0.4717], ["Ge", 0.2614, 0.7583, 0.4702], ["Ge", 0.4738, 0.9716, 0.4618], ["Ge", 0.786, 0.2652, 0.4706], ["Ge", 0.528, 0.4988, 0.471], ["Ge", 0.7173, 0.7336, 0.4703], ["Ge", 0.1168, 0.3817, 0.4159], ["Ge", 0.3767, 0.115, 0.4132], ["Ge", 0.1318, 0.8692, 0.4194], ["Ge", 0.3766, 0.6112, 0.4253], ["Ge", 0.6379, 0.3687, 0.4215], ["Ge", 0.888, 0.1116, 0.4265], ["Ge", 0.6221, 0.8685, 0.4181], ["Ge", 0.872, 0.6249, 0.4257], ["Ge", 0.9946, 0.2451, 0.3733], ["Ge", 0.2476, 0.9942, 0.3696], ["Ge", 0.9962, 0.7477, 0.3754], ["Ge", 0.2507, 0.5025, 0.3732], ["Ge", 0.505, 0.2503, 0.3732], ["Ge", 0.7523, 0.0001, 0.3754], ["Ge", 0.4944, 0.7424, 0.3737], ["Ge", 0.7532, 0.5019, 0.3739], ["Ge", 0.125, 0.125, 0.3249], ["Ge", 0.375, 0.375, 0.3249], ["Ge", 0.125, 0.625, 0.3249], ["Ge", 0.375, 0.875, 0.3249], ["Ge", 0.625, 0.125, 0.3249], ["Ge", 0.875, 0.375, 0.3249], ["Ge", 0.625, 0.625, 0.3249], ["Ge", 0.875, 0.875, 0.3249], ["Ge", 0.0, 0.0, 0.2785], ["Ge", 0.25, 0.25, 0.2785], ["Ge", 0.0, 0.5, 0.2785], ["Ge", 0.25, 0.75, 0.2785], ["Ge", 0.5, 0.0, 0.2785], ["Ge", 0.75, 0.25, 0.2785], ["Ge", 0.5, 0.5, 0.2785], ["Ge", 0.75, 0.75, 0.2785], ["Ge", 0.125, 0.375, 0.2321], ["Ge", 0.375, 0.125, 0.2321], ["Ge", 0.125, 0.875, 0.2321], ["Ge", 0.375, 0.625, 0.2321], ["Ge", 0.625, 0.375, 0.2321], ["Ge", 0.875, 0.125, 0.2321], ["Ge", 0.625, 0.875, 0.2321], ["Ge", 0.875, 0.625, 0.2321], ["Ge", 0.0, 0.25, 0.1857], ["Ge", 0.25, 0.0, 0.1857], ["Ge", 0.0, 0.75, 0.1857], ["Ge", 0.25, 0.5, 0.1857], ["Ge", 0.5, 0.25, 0.1857], ["Ge", 0.75, 0.0, 0.1857], ["Ge", 0.5, 0.75, 0.1857], ["Ge", 0.75, 0.5, 0.1857], ["Ge", 0.125, 0.125, 0.1393], ["Ge", 0.375, 0.375, 0.1393], ["Ge", 0.125, 0.625, 0.1393], ["Ge", 0.375, 0.875, 0.1393], ["Ge", 0.625, 0.125, 0.1393], ["Ge", 0.875, 0.375, 0.1393], ["Ge", 0.625, 0.625, 0.1393], ["Ge", 0.875, 0.875, 0.1393], ["Ge", 0.9987, 0.0019, 0.0912], ["Ge", 0.2547, 0.2476, 0.0895], ["Ge", 0.0035, 0.4976, 0.0933], ["Ge", 0.242, 0.7601, 0.0948], ["Ge", 0.5005, 0.004, 0.0898], ["Ge", 0.7466, 0.2553, 0.0937], ["Ge", 0.4976, 0.5037, 0.0936], ["Ge", 0.7464, 0.7573, 0.0906], ["Ge", 0.125, 0.3714, 0.0447], ["Ge", 0.3919, 0.1401, 0.0391], ["Ge", 0.1317, 0.8878, 0.0443], ["Ge", 0.3718, 0.6375, 0.0535], ["Ge", 0.6264, 0.3864, 0.0477], ["Ge", 0.871, 0.1311, 0.0481], ["Ge", 0.6198, 0.8797, 0.0402], ["Ge", 0.8866, 0.6364, 0.0505], ["Ge", 0.9722, 0.27, 0.9998], ["Ge", 0.2783, 0.9921, 0.9974], ["Ge", 0.0298, 0.7336, 0.0022], ["Ge", 0.2398, 0.5245, 0.0083], ["Ge", 0.5357, 0.271, 0.9887], ["Ge", 0.7234, 0.0425, 0.0001], ["Ge", 0.4672, 0.7638, 0.9992], ["Ge", 0.7725, 0.5017, 0.0075], ["O", 0.4051, 0.1628, 0.9076], ["O", 0.7489, 0.5624, 0.9556], ["O", 0.3818, 0.5818, 0.6516], ["O", 0.6371, 0.1561, 0.9706], ["O", 0.5072, 0.713, 0.5844], ["O", 0.761, 0.2287, 0.5252], ["O", 0.2352, 0.0689, 0.7427], ["Ti", 0.891, 0.2797, 0.5604], ["O", 0.893, 0.2077, 0.6788], ["O", 0.3482, 0.7705, 0.8055], ["O", 0.5281, 0.3783, 0.9465], ["Ti", 0.6238, 0.5932, 0.8156], ["Ti", 0.5043, 0.992, 0.5684], ["O", 0.5014, 0.659, 0.9584], ["O", 0.1297, 0.1146, 0.628], ["O", 0.8859, 0.1439, 0.5889], ["Ti", 0.7165, 0.3414, 0.8468], ["O", 0.9241, 0.8955, 0.7687], ["O", 0.7934, 0.0038, 0.9513], ["Ti", 0.2467, 0.1795, 0.9114], ["O", 0.1958, 0.7392, 0.5228], ["Ti", 0.3059, 0.4518, 0.6675], ["Ti", 0.3664, 0.3715, 0.5381], ["O", 0.0367, 0.5433, 0.5213], ["O", 0.062, 0.024, 0.8158], ["O", 0.6617, 0.287, 0.6553], ["Ti", 0.1714, 0.2781, 0.611], ["O", 0.2995, 0.2667, 0.5786], ["Ti", 0.0488, 0.9877, 0.7541], ["Zr", 0.395, 0.7483, 0.6356], ["O", 0.1596, 0.6271, 0.7862], ["O", 0.9036, 0.3638, 0.4929], ["O", 0.4047, 0.5606, 0.8758], ["O", 0.0523, 0.9965, 0.6942], ["O", 0.1842, 0.2919, 0.771], ["O", 0.9915, 0.1561, 0.7613], ["Ti", 0.3064, 0.941, 0.7802], ["Zr", 0.585, 0.0367, 0.7411], ["Ti", 0.6659, 0.8927, 0.6569], ["Zr", 0.9509, 0.0626, 0.6406], ["Ti", 0.3009, 0.23, 0.7238], ["O", 0.1986, 0.1565, 0.8567], ["O", 0.0796, 0.7266, 0.6902], ["O", 0.1757, 0.6485, 0.8752], ["O", 0.5323, 0.0246, 0.511], ["Ti", 0.8526, 0.5351, 0.7324], ["O", 0.8402, 0.9279, 0.6558], ["Ti", 0.0241, 0.3514, 0.9032], ["Ti", 0.8313, 0.563, 0.6093], ["O", 0.5947, 0.4181, 0.8076], ["Ti", 0.4305, 0.4027, 0.7926], ["O", 0.6484, 0.204, 0.8717], ["O", 0.7707, 0.7254, 0.6258], ["O", 0.6939, 0.5108, 0.865], ["O", 0.991, 0.4862, 0.7539], ["O", 0.6129, 0.6237, 0.4846], ["Ti", 0.7807, 0.7886, 0.7581], ["Zr", 0.1502, 0.5791, 0.5707], ["Ti", 0.632, 0.859, 0.8382], ["O", 0.0331, 0.3136, 0.8433], ["O", 0.8486, 0.041, 0.8663], ["O", 0.3801, 0.3767, 0.7375], ["O", 0.705, 0.8895, 0.724], ["O", 0.1404, 0.6302, 0.9884], ["O", 0.8447, 0.3878, 0.6027], ["Zr", 0.1852, 0.8754, 0.5712], ["O", 0.6289, 0.9064, 0.5962], ["Ti", 0.8224, 0.5248, 0.9041], ["O", 0.2749, 0.8943, 0.6548], ["O", 0.5834, 0.0044, 0.8076], ["O", 0.9788, 0.6324, 0.6063], ["Zr", 0.9476, 0.7767, 0.6499], ["O", 0.0376, 0.8921, 0.6129], ["Ti", 0.2882, 0.6204, 0.8374], ["O", 0.4796, 0.1719, 0.7266], ["O", 0.5055, 0.1288, 0.5952], ["Zr", 0.4833, 0.1185, 0.8511], ["Ti", 0.0224, 0.6903, 0.8962], ["Ti", 0.7288, 0.0718, 0.9018], ["O", 0.8808, 0.6505, 0.874], ["O", 0.2077, 0.5268, 0.7156], ["O", 0.3701, 0.874, 0.9773], ["O", 0.4383, 0.9136, 0.7482], ["O", 0.7379, 0.1234, 0.7481], ["O", 0.2813, 0.4656, 0.8127], ["Ti", 0.6618, 0.7304, 0.5741], ["Zr", 0.507, 0.1971, 0.6553], ["O", 0.5431, 0.7958, 0.6697], ["O", 0.9833, 0.2355, 0.9444], ["O", 0.0167, 0.8318, 0.8656], ["O", 0.3331, 0.3043, 0.4872], ["O", 0.3403, 0.7213, 0.7161], ["O", 0.6137, 0.9679, 0.8874], ["Ti", 0.2159, 0.0259, 0.673], ["O", 0.7278, 0.7939, 0.5231], ["O", 0.5934, 0.7148, 0.8575], ["O", 0.3208, 0.4917, 0.9611], ["O", 0.9957, 0.506, 0.9175], ["O", 0.7958, 0.3749, 0.7257], ["O", 0.3532, 0.0077, 0.8284], ["O", 0.3584, 0.9242, 0.5766], ["O", 0.4332, 0.2563, 0.8166], ["O", 0.137, 0.1465, 0.4818], ["O", 0.1807, 0.3251, 0.9181], ["Ti", 0.1835, 0.7066, 0.7321], ["O", 0.7841, 0.8416, 0.8232], ["O", 0.4202, 0.3502, 0.6518], ["O", 0.6091, 0.763, 0.7801], ["O", 0.8607, 0.3781, 0.9956], ["O", 0.0826, 0.9572, 0.5263], ["O", 0.8218, 0.5152, 0.6689], ["O", 0.7237, 0.5788, 0.5678], ["O", 0.8372, 0.3627, 0.8897], ["Ti", 0.9343, 0.9311, 0.8348], ["O", 0.2814, 0.5013, 0.5398], ["Ti", 0.1542, 0.4673, 0.7655], ["Ti", 0.1012, 0.2014, 0.8121], ["Ti", 0.8478, 0.2281, 0.7507], ["O", 0.1898, 0.4517, 0.6214], ["O", 0.1645, 0.8607, 0.7602], ["O", 0.8107, 0.2912, 0.8052], ["Ti", 0.4497, 0.7385, 0.7604], ["O", 0.0548, 0.3001, 0.5722], ["O", 0.2236, 0.7173, 0.6027], ["O", 0.8612, 0.7053, 0.7157], ["O", 0.7585, 0.6011, 0.7775], ["O", 0.2095, 0.0689, 0.9549], ["O", 0.3378, 0.1267, 0.6706], ["O", 0.602, 0.0342, 0.6717], ["O", 0.4723, 0.5846, 0.7846], ["Ti", 0.8019, 0.3386, 0.6634], ["O", 0.9855, 0.7598, 0.9487], ["Ti", 0.4513, 0.5225, 0.9314], ["O", 0.5118, 0.4305, 0.5226], ["O", 0.3644, 0.8731, 0.4823], ["O", 0.208, 0.2976, 0.683]]}, "structure_after_r2scan": {"lattice_angstrom": [[11.361, 0.0, 0.0], [0.0, 11.361, 0.0], [0.0, 0.0, 30.594]], "sites_fractional": [["Ge", 0.0553, 0.0132, 0.4696], ["Ge", 0.2342, 0.2331, 0.4485], ["Ge", 0.9913, 0.4823, 0.4677], ["Ge", 0.2605, 0.758, 0.4658], ["Ge", 0.4716, 0.9696, 0.459], ["Ge", 0.7856, 0.2655, 0.4667], ["Ge", 0.5267, 0.4989, 0.4674], ["Ge", 0.7162, 0.731, 0.4664], ["Ge", 0.1181, 0.3806, 0.4139], ["Ge", 0.3766, 0.1151, 0.412], ["Ge", 0.1311, 0.8689, 0.4168], ["Ge", 0.3744, 0.6091, 0.4244], ["Ge", 0.6372, 0.369, 0.4197], ["Ge", 0.8857, 0.1112, 0.425], ["Ge", 0.6212, 0.8683, 0.4163], ["Ge", 0.8722, 0.6236, 0.4242], ["Ge", 0.9938, 0.2439, 0.3721], ["Ge", 0.2479, 0.9942, 0.3683], ["Ge", 0.9953, 0.7473, 0.3734], ["Ge", 0.2508, 0.5019, 0.3713], ["Ge", 0.5047, 0.2501, 0.3718], ["Ge", 0.7517, 0.9997, 0.3737], ["Ge", 0.4927, 0.7408, 0.3727], ["Ge", 0.7529, 0.5016, 0.3725], ["Ge", 0.125, 0.125, 0.3249], ["Ge", 0.375, 0.375, 0.3249], ["Ge", 0.125, 0.625, 0.3249], ["Ge", 0.375, 0.875, 0.3249], ["Ge", 0.625, 0.125, 0.3249], ["Ge", 0.875, 0.375, 0.3249], ["Ge", 0.625, 0.625, 0.3249], ["Ge", 0.875, 0.875, 0.3249], ["Ge", 0.0, 0.0, 0.2785], ["Ge", 0.25, 0.25, 0.2785], ["Ge", 0.0, 0.5, 0.2785], ["Ge", 0.25, 0.75, 0.2785], ["Ge", 0.5, 0.0, 0.2785], ["Ge", 0.75, 0.25, 0.2785], ["Ge", 0.5, 0.5, 0.2785], ["Ge", 0.75, 0.75, 0.2785], ["Ge", 0.125, 0.375, 0.2321], ["Ge", 0.375, 0.125, 0.2321], ["Ge", 0.125, 0.875, 0.2321], ["Ge", 0.375, 0.625, 0.2321], ["Ge", 0.625, 0.375, 0.2321], ["Ge", 0.875, 0.125, 0.2321], ["Ge", 0.625, 0.875, 0.2321], ["Ge", 0.875, 0.625, 0.2321], ["Ge", 0.0, 0.25, 0.1857], ["Ge", 0.25, 0.0, 0.1857], ["Ge", 0.0, 0.75, 0.1857], ["Ge", 0.25, 0.5, 0.1857], ["Ge", 0.5, 0.25, 0.1857], ["Ge", 0.75, 0.0, 0.1857], ["Ge", 0.5, 0.75, 0.1857], ["Ge", 0.75, 0.5, 0.1857], ["Ge", 0.125, 0.125, 0.1393], ["Ge", 0.375, 0.375, 0.1393], ["Ge", 0.125, 0.625, 0.1393], ["Ge", 0.375, 0.875, 0.1393], ["Ge", 0.625, 0.125, 0.1393], ["Ge", 0.875, 0.375, 0.1393], ["Ge", 0.625, 0.625, 0.1393], ["Ge", 0.875, 0.875, 0.1393], ["Ge", 0.9977, 0.0014, 0.0913], ["Ge", 0.2526, 0.2478, 0.0897], ["Ge", 0.0014, 0.4988, 0.0929], ["Ge", 0.2416, 0.7595, 0.0945], ["Ge", 0.4984, 0.0049, 0.0896], ["Ge", 0.7464, 0.2555, 0.0934], ["Ge", 0.4973, 0.5033, 0.0939], ["Ge", 0.7459, 0.7576, 0.0906], ["Ge", 0.1217, 0.37, 0.0442], ["Ge", 0.3858, 0.1377, 0.0382], ["Ge", 0.1281, 0.8853, 0.043], ["Ge", 0.3692, 0.6333, 0.0528], ["Ge", 0.6252, 0.3865, 0.047], ["Ge", 0.8679, 0.1287, 0.0472], ["Ge", 0.6166, 0.8782, 0.0395], ["Ge", 0.8821, 0.6349, 0.0487], ["Ge", 0.9688, 0.2679, 0.9996], ["Ge", 0.2762, 0.9867, 0.9962], ["Ge", 0.0269, 0.7308, 0.0011], ["Ge", 0.2348, 0.5231, 0.0079], ["Ge", 0.5311, 0.2678, 0.9901], ["Ge", 0.7195, 0.0411, 0.9991], ["Ge", 0.4634, 0.7599, 0.999], ["Ge", 0.7712, 0.4976, 0.0057], ["O", 0.4048, 0.1555, 0.9042], ["O", 0.7469, 0.5539, 0.9527], ["O", 0.3765, 0.5776, 0.6458], ["O", 0.6308, 0.1542, 0.9712], ["O", 0.5077, 0.7112, 0.5793], ["O", 0.7622, 0.2265, 0.5214], ["O", 0.2365, 0.0646, 0.7398], ["Ti", 0.8912, 0.2719, 0.5568], ["O", 0.8939, 0.2024, 0.6749], ["O", 0.3461, 0.7615, 0.8027], ["O", 0.5176, 0.3742, 0.9473], ["Ti", 0.6252, 0.5858, 0.8121], ["Ti", 0.5046, 0.9856, 0.5656], ["O", 0.4955, 0.6538, 0.9578], ["O", 0.1293, 0.1079, 0.624], ["O", 0.8856, 0.1357, 0.585], ["Ti", 0.7178, 0.3353, 0.8441], ["O", 0.9237, 0.8889, 0.7654], ["O", 0.7886, 0.0045, 0.9494], ["Ti", 0.2463, 0.168, 0.9084], ["O", 0.1945, 0.7355, 0.5183], ["Ti", 0.3037, 0.4472, 0.6635], ["Ti", 0.3686, 0.3683, 0.535], ["O", 0.038, 0.5385, 0.5177], ["O", 0.0626, 0.0156, 0.8123], ["O", 0.662, 0.2822, 0.6513], ["Ti", 0.1716, 0.2718, 0.6069], ["O", 0.3003, 0.2614, 0.5753], ["Ti", 0.0482, 0.9811, 0.751], ["Zr", 0.3947, 0.7448, 0.6308], ["O", 0.1589, 0.6207, 0.7824], ["O", 0.9023, 0.3625, 0.4882], ["O", 0.402, 0.5561, 0.8744], ["O", 0.0528, 0.9928, 0.691], ["O", 0.1829, 0.2876, 0.7681], ["O", 0.9911, 0.1499, 0.7583], ["Ti", 0.3059, 0.9367, 0.7772], ["Zr", 0.5852, 0.0306, 0.7377], ["Ti", 0.6665, 0.8884, 0.653], ["Zr", 0.9512, 0.0573, 0.6371], ["Ti", 0.3013, 0.225, 0.7202], ["O", 0.2015, 0.1476, 0.8527], ["O", 0.081, 0.7203, 0.6864], ["O", 0.1721, 0.6414, 0.8719], ["O", 0.5311, 0.0196, 0.5088], ["Ti", 0.8521, 0.529, 0.7284], ["O", 0.8417, 0.9212, 0.6518], ["Ti", 0.0241, 0.342, 0.9017], ["Ti", 0.8311, 0.5576, 0.6053], ["O", 0.5929, 0.4122, 0.8054], ["Ti", 0.4298, 0.395, 0.7903], ["O", 0.6489, 0.1971, 0.8686], ["O", 0.7721, 0.7186, 0.6214], ["O", 0.6993, 0.5037, 0.8608], ["O", 0.9913, 0.4803, 0.7494], ["O", 0.6059, 0.6276, 0.4806], ["Ti", 0.7797, 0.7828, 0.7545], ["Zr", 0.1513, 0.5744, 0.5664], ["Ti", 0.6331, 0.8535, 0.8356], ["O", 0.0332, 0.3043, 0.8413], ["O", 0.8496, 0.0349, 0.863], ["O", 0.3789, 0.3706, 0.7348], ["O", 0.7052, 0.8844, 0.7203], ["O", 0.1376, 0.6288, 0.9868], ["O", 0.8458, 0.3816, 0.5989], ["Zr", 0.1842, 0.8719, 0.5662], ["O", 0.6325, 0.9027, 0.5924], ["Ti", 0.8234, 0.5161, 0.9022], ["O", 0.2762, 0.8882, 0.6524], ["O", 0.5858, 0.9975, 0.8038], ["O", 0.9788, 0.6264, 0.6023], ["Zr", 0.9494, 0.7698, 0.646], ["O", 0.0383, 0.8858, 0.6091], ["Ti", 0.288, 0.6141, 0.8356], ["O", 0.4792, 0.1655, 0.7224], ["O", 0.504, 0.1236, 0.5916], ["Zr", 0.484, 0.1109, 0.8487], ["Ti", 0.0202, 0.684, 0.8948], ["Ti", 0.7305, 0.0665, 0.8987], ["O", 0.8793, 0.6444, 0.8725], ["O", 0.2075, 0.5211, 0.7119], ["O", 0.367, 0.8683, 0.976], ["O", 0.4372, 0.9079, 0.7455], ["O", 0.7375, 0.1196, 0.7435], ["O", 0.2821, 0.4604, 0.8098], ["Ti", 0.6634, 0.7254, 0.5699], ["Zr", 0.5073, 0.1924, 0.6516], ["O", 0.5441, 0.7902, 0.6642], ["O", 0.9838, 0.2304, 0.9441], ["O", 0.0152, 0.8248, 0.8628], ["O", 0.3327, 0.3019, 0.4848], ["O", 0.3427, 0.7138, 0.7131], ["O", 0.6139, 0.9634, 0.8839], ["Ti", 0.2166, 0.0201, 0.6697], ["O", 0.729, 0.7899, 0.5197], ["O", 0.5925, 0.7082, 0.8532], ["O", 0.3105, 0.4896, 0.9591], ["O", 0.9964, 0.498, 0.9145], ["O", 0.7955, 0.3692, 0.7217], ["O", 0.3577, 0.9975, 0.8258], ["O", 0.3585, 0.9166, 0.574], ["O", 0.4334, 0.2467, 0.8126], ["O", 0.1329, 0.1471, 0.4784], ["O", 0.1812, 0.3141, 0.9146], ["Ti", 0.185, 0.7001, 0.7287], ["O", 0.7849, 0.8327, 0.8199], ["O", 0.419, 0.345, 0.649], ["O", 0.6099, 0.7565, 0.7762], ["O", 0.8613, 0.3774, 0.9921], ["O", 0.0827, 0.9545, 0.5218], ["O", 0.8233, 0.5095, 0.6648], ["O", 0.7234, 0.5734, 0.5633], ["O", 0.837, 0.3534, 0.8874], ["Ti", 0.9336, 0.9231, 0.8316], ["O", 0.2827, 0.498, 0.536], ["Ti", 0.1542, 0.4621, 0.7622], ["Ti", 0.1017, 0.1946, 0.8092], ["Ti", 0.8483, 0.2237, 0.7473], ["O", 0.1881, 0.4452, 0.6174], ["O", 0.1656, 0.8552, 0.7557], ["O", 0.8107, 0.2878, 0.8016], ["Ti", 0.4491, 0.7312, 0.7582], ["O", 0.0551, 0.2932, 0.5676], ["O", 0.2227, 0.7147, 0.5977], ["O", 0.8591, 0.6991, 0.7119], ["O", 0.7584, 0.5929, 0.7737], ["O", 0.2097, 0.0565, 0.9511], ["O", 0.3369, 0.1224, 0.6663], ["O", 0.6013, 0.0288, 0.6679], ["O", 0.4742, 0.5777, 0.7812], ["Ti", 0.803, 0.3331, 0.6594], ["O", 0.9819, 0.7531, 0.9469], ["Ti", 0.4434, 0.5184, 0.9313], ["O", 0.5126, 0.428, 0.5188], ["O", 0.36, 0.8741, 0.4792], ["O", 0.2065, 0.2921, 0.6794]]}, "definitions": "The barrier for holes is the channel's valence edge less the insulator's, and that for electrons is the insulator's conduction edge less the channel's. By our own rule, the glass's valence edge passes over one filled level for every 20 anions, which in oxides usually puts it 0.2 to 0.7 eV under the highest, and with nitrogen can put it further. Its conduction edge passes over up to as many empty levels that are spread over fewer than ten atoms.", "run_times": ["r²SCAN and HSE06 on the channel's crystal in our DFT code (8 atoms): 44 s on 16 vCPUs (Intel Xeon).", "melt, quench and vibrations of the glass with PET-MAD, 6 runs (105 atoms): 916 to 2,461 s each on 4 vCPUs (AMD EPYC, Intel Xeon).", "r²SCAN relaxation of the glass in our DFT code, 6 runs (105 atoms): 199 to 940 s each on 16 vCPUs (AMD EPYC, Intel Xeon).", "levels of the glass in our DFT code, once with HSE06 and twice with dielectric-dependent PBE0, 6 runs (105 atoms): 274 to 733 s each on 16 vCPUs (AMD EPYC, Intel Xeon).", "melt and quench of the insulator on the channel with PET-MAD, 10 runs (224 atoms): 957 to 1,257 s each on 16 vCPUs (AMD EPYC).", "r²SCAN relaxation of the stack in our DFT code, 10 runs (224 atoms): 175 to 385 s each on 16 vCPUs (AMD EPYC, Intel Xeon)."]}